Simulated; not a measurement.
{"formula": "Ba3Sn2Bi2", "space_group": "C2/m", "property": "electric field gradients and quadrupole couplings", "method": {"name": "r²SCAN+rVV10", "program": "our DFT code", "known_error": "In our tests on 74 crystals, 83 quadrupole couplings of various elements lay typically 10% from the measured ones, and within 25% four times in five, though small ones can be far off."}, "notes": ["The gradients are for atoms at rest. Vzz is the tensor's principal value of largest size. A coupling is the size of eQVzz/h, for the isotope's tabulated quadrupole moment Q (Stone, IAEA, INDC(NDS)-0833, 2021, and for Bi arXiv:2503.19488). A site's number counts its element's sites in the structure's order. The gradients are calculated with harder PAW data than usual, which can change the gradients at elements other than Bi by about a tenth.", "Spin–orbit coupling is left out, which can move the gradients at and beside Sn and Bi. In our tests it moved some heavy elements' by next to nothing, and Bi's in Bi₂Se₃ by over half."], "caution": "Some of these results are doubtful; see the notes after them.", "structure": {"cell": {"a": 12.811, "b": 4.969, "c": 9.155, "beta": 109.5}, "sites": [["Ba", "2a", 0, 0, 0], ["Ba", "4i", 0.1772, 0, 0.6435], ["Sn", "4i", 0.3166, 0, 0.0556], ["Bi", "4i", 0.463, 0, 0.6471]], "relaxed_in": "r²SCAN+rVV10", "starting_structure": "a calculated one from the Alexandria database"}, "values": {"sites": {"Ba1": {"Vzz_1e21_V_per_m2": 8.71, "asymmetry": 0.52, "isotope": "137Ba", "quadrupole_coupling_size_MHz": 49.7, "highest_NQR_line_MHz": 26.0}, "Ba2": {"Vzz_1e21_V_per_m2": -3.52, "asymmetry": 0.65, "isotope": "137Ba", "quadrupole_coupling_size_MHz": 20.1, "highest_NQR_line_MHz": 10.7}, "Sn": {"Vzz_1e21_V_per_m2": -23.2, "asymmetry": 0.58}, "Bi": {"Vzz_1e21_V_per_m2": 80.0, "asymmetry": 0.68, "Vzz_axis": "along c", "isotope": "209Bi", "quadrupole_coupling_size_MHz": 816, "highest_NQR_line_MHz": 131}}}, "ground_state": {"method": "r²SCAN+rVV10", "program": "our DFT code", "energy_above_hull_meV_per_atom": 117, "magnetic_order": "none"}, "repeats": [{"of": "a calculation of field gradients", "report": ["Electric field gradients at Bi, by VASP in r²SCAN+rVV10, for the crystal at rest. Vzz is the tensor's principal value of largest size, in 10²¹ V/m², and η its asymmetry. C_Q is the size of eQVzz/h, for ²⁰⁹Bi, which has spin 9/2 and Q = −422 mb. Every atom is held where it was in our DFT code's calculation of the field gradients.", "Bi: Vzz = +73.8 along c and η = 0.68, so ²⁰⁹Bi has C_Q = 753 MHz and its highest NQR line at 121 MHz.", "Vzz at other sites: Ba1 +8.27, Ba2 −3.33, Sn −21.1.", "Spin–orbit coupling is left out, which can move the gradients at and beside Sn and Bi.", "In our tests in r²SCAN, gradients of over 10²¹ V/m² differed between the two codes by 2.5% in the median, and by 14% or more at one site in ten. At Bi, our DFT code's come from harder PAW data than its usual ones.", "The number of sites follows from the structure, which the repeat holds, so it isn't checked."]}], "notes_on_the_results": {"notes": ["By Löwdin's projections, Bi's p orbital along the axis of Vzz holds 0.93 electrons, and the two across it 1.31 each on average. These counts move charge from anions to cations, so they compare only between sites with like neighbours, and to about 0.03 electron. In our tests such counts followed large changes of a gradient, but not always those of about 10%.", "At Ba1, Ba2 and Sn, a coarser mesh of k-points may change the gradient by up to a quarter, or by 0.04 × 10²¹ V/m² where it is small."]}, "run_times": {"this_property": ["Our DFT code, r²SCAN+rVV10 single point with electric field gradients, 2 runs (7 atoms, 800 eV cutoff): 47 s (784 k-points) and 2.5 min (1,600 k-points) on 16 vCPUs.", "Our DFT code, r²SCAN+rVV10 single point (7 atoms, 400 k-points): 25 s on 16 vCPUs (Intel Xeon).", "Together these used 59 vCPU-minutes."]}}